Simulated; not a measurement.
{"material": "amorphous Ho₀.₈Ta₀.₂O₁.₇ on GaN", "family": "amorphous insulators on GaN and silicon carbide", "design": {"channel": "GaN", "host": "Ho", "guest": "Ta", "share": 0.2, "nitrogen": 0}, "what": "one cell of amorphous Ho₀.₈Ta₀.₂O₁.₇", "formula": "Ho29Ta7O61", "method": "Quenched from the melt with the learned potential PET-MAD, which also gave the vibrations, and relaxed with its cell in r²SCAN (our DFT code). The gap with vibrations is from one snapshot, so its difference from the gap at rest is noisy. A gap is at Γ. It passes over one filled level for every 20 anions, and up to as many empty ones that are spread over fewer than ten atoms. The optical permittivity is from r²SCAN in VASP.", "check_against_measurements": {"summary": "Barriers for holes were compared with 18 photoemission values from three groups, mostly of simple oxides on GaN. A change of insulator within one group's values was 0.63 eV off, against 1.03 eV for predicting no change, but among the metal oxides alone it was hardly better than predicting no change. Barriers for electrons failed the same check (1.6 eV off, no better than no change), and oxynitrides, the interface's own dipole and the other properties are unchecked.", "properties": {"barrier for holes": {"bar": "missed, with an error in a change of 0.63 eV, where 0.5 was allowed and predicting no change gives 1.03", "least_change_taken_as_resolved": "0.65 eV"}}, "failed": {"barrier for electrons": "an error in a change of 1.63 eV, against a bar of 0.50 and 1.60 for predicting no change"}}, "caveats": ["The learned potential treated Ho as Y. DFT has Ho with its 4f shell in the core, so the edges leave out any 4f levels.", "The hybrid's gaps of these glasses can miss those of real films by about 2 eV either way. Silica's is 9.9 eV against a measured 8.9 (Afanas'ev and Stesmans, 2000), and MgO's barriers on GaN are 2.3 eV for holes and 0.1 for electrons, against a measured 1.2 and 2.8 (Supardan and colleagues, 2019)."], "caution": "Some of these results are doubtful; see the notes after them.", "quench_ps": 14.1, "partly_crystallised": false, "density_g_cm3": 8.355, "optical_permittivity_zz": 3.849, "gap_ev": {"r2scan": 4.335, "hse06": 5.356, "dielectric_dependent_pbe0": 6.133, "dielectric_dependent_pbe0_with_vibrations": 5.775}, "cations": {"Ho": {"anions_around": 6.552, "median_bond_angstrom": 2.288}, "Ta": {"anions_around": 5.857, "median_bond_angstrom": 1.979}}, "largest_force_left_ev_angstrom": 0.053, "structure_from_learned_potential": {"lattice_angstrom": [[11.25, 0.0, 0.0], [0.0, 11.25, 0.0], [0.0, 0.0, 11.25]], "sites_fractional": [["Ho", 0.2355, 0.6779, 0.9783], ["O", 0.3176, 0.641, 0.5075], ["Ho", 0.1865, 0.6647, 0.3504], ["O", 0.2482, 0.3137, 0.2664], ["O", 0.7705, 0.1696, 0.1126], ["O", 0.4896, 0.5684, 0.985], ["Ho", 0.4017, 0.1975, 0.3627], ["Ho", 0.693, 0.7659, 0.6458], ["Ho", 0.1067, 0.3172, 0.4123], ["Ho", 0.7798, 0.5064, 0.6679], ["Ho", 0.6965, 0.7135, 0.3403], ["Ho", 0.7083, 0.5866, 0.9559], ["Ho", 0.9114, 0.523, 0.3834], ["O", 0.3441, 0.5567, 0.7647], ["O", 0.6456, 0.4165, 0.5263], ["O", 0.8839, 0.7091, 0.2945], ["Ta", 0.4194, 0.7906, 0.4887], ["O", 0.294, 0.0487, 0.2663], ["Ho", 0.3069, 0.2372, 0.644], ["O", 0.5907, 0.2659, 0.0167], ["O", 0.4874, 0.1625, 0.5517], ["O", 0.7332, 0.0993, 0.6018], ["O", 0.02, 0.4981, 0.775], ["O", 0.5494, 0.0282, 0.0536], ["Ta", 0.5988, 0.1673, 0.1487], ["O", 0.626, 0.2637, 0.3012], ["Ho", 0.1945, 0.9188, 0.7195], ["Ta", 0.4855, 0.6627, 0.144], ["O", 0.0375, 0.961, 0.82], ["Ho", 0.4613, 0.5238, 0.5772], ["O", 0.2336, 0.1084, 0.985], ["O", 0.8071, 0.6385, 0.5276], ["O", 0.9385, 0.4213, 0.5497], ["O", 0.8695, 0.8518, 0.677], ["O", 0.4025, 0.7872, 0.0577], ["Ho", 0.1618, 0.9942, 0.4024], ["O", 0.0645, 0.1447, 0.3178], ["O", 0.3602, 0.8469, 0.6359], ["O", 0.014, 0.2575, 0.0889], ["O", 0.5131, 0.4966, 0.2203], ["Ho", 0.954, 0.7763, 0.8496], ["O", 0.9108, 0.3166, 0.3138], ["O", 0.0763, 0.8384, 0.3227], ["O", 0.0949, 0.4981, 0.3318], ["Ho", 0.4951, 0.0014, 0.6806], ["O", 0.5341, 0.9146, 0.5075], ["O", 0.024, 0.1903, 0.6093], ["Ho", 0.7003, 0.9727, 0.9223], ["O", 0.8008, 0.6529, 0.8014], ["O", 0.4545, 0.3605, 0.6974], ["Ta", 0.0027, 0.3375, 0.6866], ["O", 0.3168, 0.6152, 0.1874], ["O", 0.832, 0.0607, 0.3159], ["O", 0.5069, 0.7698, 0.279], ["O", 0.0762, 0.9403, 0.5686], ["O", 0.8287, 0.3201, 0.7302], ["O", 0.4263, 0.2203, 0.1517], ["Ho", 0.6801, 0.033, 0.4318], ["O", 0.3828, 0.3547, 0.9284], ["O", 0.0451, 0.2726, 0.8441], ["O", 0.6535, 0.681, 0.1238], ["O", 0.0639, 0.7382, 0.0305], ["Ho", 0.9437, 0.7996, 0.4868], ["O", 0.0002, 0.0311, 0.1277], ["Ho", 0.4166, 0.1633, 0.936], ["Ho", 0.1887, 0.1642, 0.1597], ["Ta", 0.5979, 0.4169, 0.3556], ["O", 0.5541, 0.6784, 0.4923], ["Ho", 0.6292, 0.2545, 0.6604], ["Ta", 0.4694, 0.4696, 0.8392], ["O", 0.311, 0.8467, 0.3757], ["Ho", 0.3402, 0.4206, 0.133], ["O", 0.3241, 0.0761, 0.7526], ["Ho", 0.9572, 0.8365, 0.1571], ["O", 0.0688, 0.6578, 0.5136], ["Ho", 0.7634, 0.2823, 0.9281], ["O", 0.1695, 0.3823, 0.6158], ["O", 0.7233, 0.5191, 0.3202], ["Ho", 0.0296, 0.1021, 0.9469], ["O", 0.8325, 0.8457, 0.9901], ["O", 0.6406, 0.4169, 0.8428], ["O", 0.1994, 0.4953, 0.0147], ["O", 0.7538, 0.8594, 0.4562], ["O", 0.5787, 0.5881, 0.7199], ["O", 0.5445, 0.0559, 0.2858], ["Ho", 0.4233, 0.9306, 0.1978], ["O", 0.5717, 0.1355, 0.81], ["O", 0.838, 0.4518, 0.9938], ["O", 0.4401, 0.3949, 0.4209], ["Ho", 0.0299, 0.4226, 0.9707], ["Ho", 0.9068, 0.0441, 0.6785], ["Ho", 0.1652, 0.5848, 0.6645], ["O", 0.2472, 0.1734, 0.4774], ["O", 0.1564, 0.7376, 0.7954], ["O", 0.8378, 0.1008, 0.8666], ["O", 0.6152, 0.8833, 0.7791], ["Ta", 0.9157, 0.1732, 0.228]]}, "structure_after_r2scan": {"lattice_angstrom": [[11.07, -0.06, -0.023], [-0.06, 11.449, 0.02], [-0.023, 0.02, 11.018]], "sites_fractional": [["Ho", 0.226, 0.6859, 0.9921], ["O", 0.3149, 0.6406, 0.4996], ["Ho", 0.1789, 0.6682, 0.3488], ["O", 0.2462, 0.3142, 0.2618], ["O", 0.7718, 0.1708, 0.111], ["O", 0.4882, 0.5741, 0.9842], ["Ho", 0.4051, 0.1998, 0.3605], ["Ho", 0.6913, 0.7586, 0.6538], ["Ho", 0.1068, 0.3166, 0.4085], ["Ho", 0.7806, 0.5064, 0.6778], ["Ho", 0.6969, 0.7058, 0.3446], ["Ho", 0.7134, 0.5786, 0.9695], ["Ho", 0.9139, 0.5279, 0.3909], ["O", 0.3471, 0.5496, 0.7498], ["O", 0.6485, 0.4173, 0.5268], ["O", 0.8872, 0.7087, 0.3016], ["Ta", 0.4179, 0.7886, 0.4797], ["O", 0.2998, 0.0503, 0.2683], ["Ho", 0.3119, 0.2369, 0.6421], ["O", 0.5933, 0.2578, 0.0034], ["O", 0.4864, 0.1633, 0.5473], ["O", 0.736, 0.0946, 0.5928], ["O", 0.0169, 0.4928, 0.7774], ["O", 0.5421, 0.0313, 0.0478], ["Ta", 0.5975, 0.1678, 0.1452], ["O", 0.6246, 0.2659, 0.2983], ["Ho", 0.1965, 0.9148, 0.7252], ["Ta", 0.4826, 0.665, 0.1431], ["O", 0.0383, 0.9595, 0.8233], ["Ho", 0.4583, 0.5236, 0.5739], ["O", 0.2337, 0.1144, 0.9774], ["O", 0.8061, 0.6365, 0.5338], ["O", 0.9349, 0.4223, 0.5518], ["O", 0.8682, 0.8498, 0.6827], ["O", 0.3988, 0.7899, 0.0581], ["Ho", 0.1651, 0.9955, 0.4057], ["O", 0.0694, 0.1424, 0.3209], ["O", 0.3572, 0.8469, 0.6286], ["O", 0.0149, 0.2538, 0.0903], ["O", 0.5109, 0.5019, 0.2225], ["Ho", 0.9496, 0.7846, 0.8603], ["O", 0.911, 0.3041, 0.3191], ["O", 0.0702, 0.8465, 0.3318], ["O", 0.0953, 0.4978, 0.3321], ["Ho", 0.4938, 0.0015, 0.6704], ["O", 0.5282, 0.9179, 0.4937], ["O", 0.0177, 0.1895, 0.6057], ["Ho", 0.6944, 0.9811, 0.9163], ["O", 0.8001, 0.6543, 0.8138], ["O", 0.4635, 0.3573, 0.6989], ["Ta", 0.002, 0.3338, 0.6841], ["O", 0.3129, 0.6187, 0.1888], ["O", 0.8381, 0.0382, 0.3], ["O", 0.5075, 0.7709, 0.2827], ["O", 0.0769, 0.9408, 0.5746], ["O", 0.8211, 0.3193, 0.7287], ["O", 0.4262, 0.2243, 0.148], ["Ho", 0.687, 0.0206, 0.4241], ["O", 0.3838, 0.3597, 0.9336], ["O", 0.0388, 0.2722, 0.8465], ["O", 0.6552, 0.6824, 0.1293], ["O", 0.058, 0.7515, 0.0447], ["Ho", 0.9437, 0.7986, 0.4921], ["O", 0.0155, 0.0335, 0.127], ["Ho", 0.4189, 0.1686, 0.9297], ["Ho", 0.1944, 0.1615, 0.1581], ["Ta", 0.6002, 0.4161, 0.3548], ["O", 0.5535, 0.6797, 0.496], ["Ho", 0.6355, 0.2488, 0.6503], ["Ta", 0.4732, 0.4705, 0.8378], ["O", 0.3059, 0.8439, 0.3642], ["Ho", 0.338, 0.4255, 0.1327], ["O", 0.3238, 0.0745, 0.7456], ["Ho", 0.9479, 0.8517, 0.1677], ["O", 0.0644, 0.655, 0.5154], ["Ho", 0.7693, 0.283, 0.9265], ["O", 0.1692, 0.3791, 0.6169], ["O", 0.7284, 0.5167, 0.3169], ["Ho", 0.0304, 0.1024, 0.9445], ["O", 0.8301, 0.8641, 0.9942], ["O", 0.6462, 0.4269, 0.8558], ["O", 0.1968, 0.504, 0.0157], ["O", 0.7518, 0.8517, 0.4606], ["O", 0.5827, 0.5841, 0.7171], ["O", 0.5486, 0.0572, 0.282], ["Ho", 0.4254, 0.9298, 0.1998], ["O", 0.5734, 0.1331, 0.8003], ["O", 0.8432, 0.4466, 0.0023], ["O", 0.439, 0.392, 0.4209], ["Ho", 0.0326, 0.4183, 0.9724], ["Ho", 0.9084, 0.0388, 0.6775], ["Ho", 0.161, 0.5823, 0.6701], ["O", 0.2479, 0.1778, 0.4758], ["O", 0.1532, 0.7349, 0.8022], ["O", 0.8385, 0.1021, 0.8604], ["O", 0.6118, 0.8866, 0.7732], ["Ta", 0.9201, 0.1679, 0.2267]]}, "notes_on_the_results": {"known_limit": "Against 12 measured cases on GaN and SiC, ten of this method's conduction edges were within about 0.8 eV, as often high as low. MgO's was about 3 eV too low, and that of an oxide of Al and Ti 1.5 eV too high. So a change in the barrier for electrons between insulators was no better than predicting none. Where our DFT code holds a lanthanide's 4f shell in the core, it uses pslibrary's PAW files with an added f projector. That projector was set by agreement with VASP, so a repeat in VASP isn't wholly independent. "}, "run_times": ["r²SCAN and HSE06 on the channel's crystal in our DFT code (4 atoms): 11 s on 16 vCPUs (Intel Xeon).", "melt, quench and vibrations of the glass with PET-MAD, 6 runs (97 atoms): 1,754 to 2,064 s each on 4 vCPUs (AMD EPYC).", "r²SCAN relaxation of the glass in our DFT code, 6 runs (97 atoms): 87 to 272 s each on 16 vCPUs (AMD EPYC).", "levels of the glass in our DFT code, once with HSE06 and twice with dielectric-dependent PBE0, 6 runs (97 atoms): 202 to 281 s each on 16 vCPUs (AMD EPYC).", "melt and quench of the insulator on the channel with PET-MAD, 10 runs (285 atoms): 1,147 to 1,678 s each on 16 vCPUs (AMD EPYC).", "r²SCAN relaxation of the stack in our DFT code, 10 runs (375 atoms): 529 to 1,719 s each on 16 vCPUs (AMD EPYC, Intel Xeon)."]}